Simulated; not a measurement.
{"formula": "Ca2Cu2Ga", "space_group": "Immm", "property": "relaxed structure and formation energy", "method": {"name": "r²SCAN", "program": "dft", "known_error": "On alloys and other crystals with few anions or none in our tests, it missed measured formation enthalpies by 0.05 eV per atom and volumes by 1.5% on average."}, "notes": ["A learned potential took the relaxation's first steps, and DFT finished it. No distortion of lower symmetry was looked for, except any that an order of spins or orbitals brings, so the crystal may be unstable against one.", "The hull is built from a list of measured and predicted phases of these elements, in the same method. Most of those were relaxed by a learned potential and then loosely by DFT, which in a few left the potential's cell as it was.", "In our tests the cohesive energies of 22 transition metals missed by 0.4 eV per atom on average, and a compound carries its elements' errors in proportion.", "The states at the Fermi level are averaged over about 0.1 eV.", "The formation energy is relative to fcc Ca, fcc Cu and α-Ga.", "Our list of phases has no other structure of this formula, so none was compared."], "values": {"formation_energy_eV_per_atom": -0.297, "energy_above_hull_meV_per_atom": 0, "cohesive_energy_eV_per_atom": 3.26, "band_gap_eV": 0.0, "states_at_fermi_level_per_eV_per_atom": 0.42, "unenhanced_sommerfeld_coefficient_mJ_per_K2_per_mol_of_atoms": 0.99, "density_g_per_cm3": 4.49, "volume_Å3_per_atom": 20.5, "magnetic_order": "none", "dimensions_of_bonding": 3, "is_polar": false, "nearest_neighbours_Å": {"Cu–Ga": 2.53, "Ca–Cu": 3.06}, "neighbours": {"Ca": "6 Cu at 3.06 Å, 4 Ga (2 at 3.20 and 2 at 3.47 Å) and 5 Ca (1 at 3.48 and 4 at 3.57 Å)", "Cu": "2 Ga at 2.53 Å, 2 Cu at 2.65 and 2.71 Å and 6 Ca at 3.06 Å", "Ga": "4 Cu at 2.53 Å and 8 Ca (4 at 3.20 and 4 at 3.47 Å) [icosahedron]"}, "lowest_mixture_of_other_formulas": [{"formula": "Ca3Cu2Ga2", "space_group": "Pbcm", "share_of_atoms": 0.531, "formation_energy_eV_per_atom": -0.366, "structure_is_by_analogy": true}, {"formula": "CaCu5", "space_group": "P6/mmm", "share_of_atoms": 0.298, "formation_energy_eV_per_atom": -0.115, "structure_is_from": "the Materials Project"}, {"formula": "Ca28Ga11", "space_group": "Imm2", "share_of_atoms": 0.171, "formation_energy_eV_per_atom": -0.362, "structure_is_from": "the Materials Project"}], "energy_above_that_mixture_meV_per_atom": -7}, "structure": {"cell": {"a": 4.264, "b": 5.359, "c": 8.97}, "sites": [["Ca", "4i", 0, 0, 0.3058], ["Cu", "4g", 0, 0.2529, 0], ["Ga", "2b", 0, 0.5, 0.5]], "relaxed_in": "r²SCAN", "before_relaxation": {"source": "a calculated one from the Materials Project", "space_group": "Immm", "cell": {"a": 4.281, "b": 5.342, "c": 8.967}, "sites": [["Ca", "4i", 0, 0, 0.3055], ["Cu", "4g", 0, 0.2535, 0], ["Ga", "2b", 0, 0.5, 0.5]]}}, "notes_on_the_results": {"notes": ["The relaxed crystal is itself among the listed phases, one from the Materials Project, and the Materials Project or the COD lists a sample in its space group.", "No lower state came from starting with parallel or opposed spins."]}, "run_times": {"relaxation_and_ground_state": ["r²SCAN single point, 10 runs: from 5 s (5 atoms, 384 k-points, light settings) to 36 s (5 atoms, 300 k-points, spin-polarised, light settings) on 4 vCPUs, summing to 3.1 min.", "r²SCAN single point, 2 runs (10 atoms, 192 k-points, spin-polarised, light settings): 21 to 49 s each on 16 vCPUs (Intel Xeon).", "r²SCAN relaxation (5 atoms, 432 k-points, 6 steps): 45 s on 4 vCPUs (Intel Xeon).", "r²SCAN single point with band energies (5 atoms, 480 k-points, bands at 313 k-points): 15 s on 4 vCPUs (AMD EPYC).", "Together these used 35 vCPU-minutes."]}}